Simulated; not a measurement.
{"material": "Nb(110) on HfO₂(110) (polar orthorhombic hafnia structure)", "family": "metal films on oxides and halides", "design": {"metal": "Nb(110)", "substrate": "o-HfO2(110)"}, "interface": "Nb(110) on HfO₂(110) (polar orthorhombic hafnia structure)", "metal_structure": "bcc", "model": "A clean film on a clean face, at 0 K. It is strained to a common cell with at least six of its atoms to a layer, and never to a smaller one or a multiple of that, even where the two lattices match, so it usually meets the face at many different sites. The work of adhesion is the work to part them, or twice the metal's surface energy if that is less. The contact angle follows from it by the Young–Dupré equation.", "method": "r²SCAN+rVV10 with PAW at 450 eV, in the DFT code. The learned potential PET-MAD searched for the face's reconstruction and the film's placing, and DFT relaxed the lowest that it found, with the ceramic's lower half held and the film's outer layers rigid. There is no dipole correction. Each material's crystal and surface energy, and an insulator's band edges, were calculated once beforehand, and aren't among this design's timed runs.", "check_against_measurements": {"summary": "The work of adhesion was compared with published wetting, mostly read at second hand (Harding 1970, Ogino 1973, Li 1992, Gladkikh 2015, and others). Nearly all is of liquid drops, whose works were divided by 0.78, the median ratio of the liquids' measured tensions to the calculated surface energies. On 46 pairs, changes were 0.73 J/m² off, against 0.84 for predicting none, but changes of substrate alone were no better than predicting none, and Fe, Co and Ni on silica came out about 1 J/m² too low. So the least change is supported only for a change of metal. A single contact angle, fitted to all pairs, does better, at 0.60. Pairs that reacted in the laboratory were left out, though some are allowed here, such as Ti on MgO. The angle was not scored, and the height and the barrier are unchecked. Three pairs that were found later, on Y₂O₃ and BaTiO₃, were missed by 0.4 to 0.6 J/m², and leave those figures nearly as they are. Only 16 of the listed crystals were compared, so the rest are unchecked, as are films of Sb, Bi and compounds.", "properties": {"work of adhesion": {"bar": "missed, with an error in a change of 0.73 J/m² where at most 0.45 was allowed, and 73% of signs right where 80% were needed", "least_change_taken_as_resolved": "0.8 J/m²"}}, "failed": {"a work of adhesion's change between two substrates": "an error in a change of 0.68 J/m², against a bar of 0.45 and 0.60 for predicting no change"}}, "known_limit": "The work to part is the strained film's, while the metal's surface energy is the unstrained one. The contact angle, the cap on the work of adhesion and any interface energy therefore mix the two, and may be biased where the strain changes the film's area by over 5%, as it does in this cell. The size of that bias wasn't calculated.", "work_of_adhesion_J_per_m2": 2.13, "work_to_part_J_per_m2": 2.13, "work_to_part_before_sides_relax_J_per_m2": 3.31, "work_to_part_by_PET_MAD_J_per_m2": 1.87, "given_back_as_sides_relax_J_per_m2": {"film": 0.37, "ceramic": 0.81}, "contact_angle_degrees": 98, "metal_surface_energy_J_per_m2": 2.48, "ceramic_surface_energy_mean_of_both_faces_J_per_m2": 2.02, "first_layer_above_highest_ceramic_atom_angstrom": 1.51, "first_layer_to_nearest_ceramic_atom": {"Nb–O": {"least_angstrom": 2.03, "mean_angstrom": 2.51, "film_atoms": 9, "film_atoms_near_the_least": 7, "near_means_within_angstrom": 0.35}, "Nb–Hf": {"least_angstrom": 2.89, "mean_angstrom": 3.14, "film_atoms": 9, "film_atoms_near_the_least": 7, "near_means_within_angstrom": 0.35}}, "in_the_top_angstrom_of_a_cell_of_the_bare_face": "4 O and 2 Hf", "area_angstrom2": 73.1, "film_principal_strains": [0.0368, 0.0206], "angle_as_laid_between_film_shortest_in_plane_bond_and_face_shortest_repeat_degrees": 16.0, "k_mesh": [3, 3, 1], "electron_barrier_with_HSE06_edges_eV": 1.96, "ceramic_HSE06_gap_on_its_mesh_eV": 6.14, "barrier_range_over_the_middle_atoms_eV": 0.89, "barrier_definition": "The bulk's HSE06 conduction edge, lined up on the electrostatic potential at the slab's middle atoms, less the slab's r²SCAN+rVV10 Fermi level. The range is the span of those atoms' line-ups. That span is between single sites of a thin, relaxed slab, and isn't the mean's error. In 173 test designs the innermost atoms alone moved the mean by at most about 0.25 eV.", "bulk_HSE06_and_r2SCAN_edges_seconds_on_16_CPUs": 103, "crystals": ["HfO₂ is indexed in Pca21, with a = 5.230 Å, b = 5.018 Å, c = 5.045 Å, as DFT relaxed it. It started from the Materials Project's entry mp-685097, which PET-MAD relaxed first."], "structure_relaxed_by_PET_MAD": {"cell_angstrom": [[-7.248, 5.045, 0.0], [-7.248, -5.045, 0.0], [0.0, 0.0, 29.519]], "elements": ["O", "O", "O", "O", "O", "O", "Hf", "Hf", "Hf", "Hf", "O", "O", "O", "O", "Hf", "Hf", "Hf", "Hf", "O", "O", "O", "O", "O", "O", "O", "O", "O", "O", "O", "O", "Hf", "Hf", "Hf", "Hf", "O", "O", "O", "O", "Hf", "Hf", "Hf", "Hf", "O", "O", "O", "O", "O", "O", "O", "O", "O", "O", "O", "O", "Hf", "Hf", "Hf", "Hf", "O", "O", "O", "O", "Hf", "Hf", "Hf", "Hf", "O", "O", "O", "O", "O", "O", "Nb", "Nb", "Nb", "Nb", "Nb", "Nb", "Nb", "Nb", "Nb", "Nb", "Nb", "Nb", "Nb", "Nb", "Nb", "Nb", "Nb", "Nb", "Nb", "Nb", "Nb", "Nb", "Nb", "Nb", "Nb", "Nb", "Nb", "Nb", "Nb", "Nb", "Nb", "Nb", "Nb", "Nb", "Nb", "Nb"], "positions_angstrom": [[-2.454, 1.201, 5.5], [-9.702, 1.201, 5.5], [-6.848, 3.395, 5.515], [-6.848, -1.65, 5.515], [-9.609, -1.231, 5.672], [-2.361, -1.231, 5.672], [-4.039, 0.007, 5.947], [-11.287, 0.007, 5.947], [-0.706, -0.073, 5.973], [-7.954, -0.073, 5.973], [-5.944, 0.827, 6.04], [-13.192, 0.827, 6.04], [-11.689, -1.812, 6.796], [-4.441, -1.812, 6.796], [-9.733, -2.536, 7.228], [-9.733, 2.509, 7.228], [-6.286, 2.542, 7.247], [-6.286, -2.503, 7.247], [-8.044, -3.778, 7.596], [-8.044, 1.267, 7.596], [-3.631, 0.718, 7.706], [-10.879, 0.718, 7.706], [-8.005, -1.235, 7.702], [-8.005, 3.81, 7.702], [-5.897, 1.255, 9.059], [-5.897, -3.79, 9.059], [-10.331, -1.828, 9.101], [-3.083, -1.828, 9.101], [-5.81, 3.787, 9.154], [-5.81, -1.258, 9.154], [-0.362, 0.016, 9.394], [-7.61, 0.016, 9.394], [-4.152, -0.022, 9.566], [-11.4, -0.022, 9.566], [-2.184, 0.693, 9.977], [-9.432, 0.693, 9.977], [-7.927, -1.796, 10.455], [-7.929, 3.238, 10.452], [-6.006, 2.514, 10.85], [-5.97, -2.528, 10.822], [-9.703, -2.55, 10.983], [-9.743, 2.511, 10.993], [-4.323, 1.257, 11.244], [-11.585, 1.24, 11.22], [-7.106, 0.774, 11.323], [-7.055, -4.308, 11.314], [-11.428, -1.294, 11.33], [-4.196, -1.273, 11.333], [-2.139, 1.305, 12.755], [-9.57, 1.264, 12.834], [-6.454, 3.289, 12.763], [-6.502, -1.753, 12.674], [-9.292, -1.25, 12.904], [-2.011, -1.226, 12.759], [-3.825, 0.04, 12.988], [-11.124, -0.098, 12.933], [-0.337, 0.002, 13.136], [-7.618, -0.011, 13.143], [-5.632, 0.741, 13.652], [-12.819, 0.691, 13.653], [-11.405, -1.616, 14.388], [-4.118, -1.725, 14.165], [-9.4, -2.543, 14.634], [-9.45, 2.615, 14.496], [-6.047, 2.476, 14.657], [-5.948, -2.527, 14.478], [-7.693, -3.744, 14.814], [-7.897, 1.265, 14.749], [-3.17, 0.696, 14.919], [-10.533, 1.079, 15.643], [-7.491, -1.214, 14.97], [-7.733, 3.762, 14.941], [-16.899, 2.992, 17.552], [-14.506, 1.308, 17.007], [-13.856, 4.063, 17.011], [-11.793, -0.276, 16.836], [-11.308, 2.624, 17.06], [-17.713, 0.337, 16.891], [-8.747, 0.874, 16.91], [-15.227, -1.404, 17.054], [-20.145, 1.83, 17.522], [-18.525, 2.486, 19.495], [-16.063, 0.752, 19.391], [-15.229, 3.617, 19.415], [-13.623, -0.806, 19.346], [-12.839, 1.935, 19.323], [-12.062, 4.675, 19.39], [-10.477, 0.315, 19.301], [-9.68, 3.058, 19.327], [-7.295, 1.394, 19.412], [-16.896, 3.063, 21.688], [-14.48, 1.382, 21.688], [-13.674, 4.184, 21.688], [-12.063, -0.3, 21.688], [-11.258, 2.503, 21.688], [-17.701, 0.261, 21.688], [-8.842, 0.821, 21.688], [-15.285, -1.421, 21.688], [-20.117, 1.942, 21.688], [-18.506, 2.503, 24.019], [-16.09, 0.821, 24.019], [-15.285, 3.624, 24.019], [-13.674, -0.86, 24.019], [-12.869, 1.942, 24.019], [-12.063, 4.745, 24.019], [-10.453, 0.26, 24.019], [-9.647, 3.063, 24.019], [-7.231, 1.382, 24.019]]}, "structure_relaxed_by_DFT": {"cell_angstrom": [[-7.248, 5.045, 0.0], [-7.248, -5.045, 0.0], [0.0, 0.0, 29.519]], "elements": ["O", "O", "O", "O", "O", "O", "Hf", "Hf", "Hf", "Hf", "O", "O", "O", "O", "Hf", "Hf", "Hf", "Hf", "O", "O", "O", "O", "O", "O", "O", "O", "O", "O", "O", "O", "Hf", "Hf", "Hf", "Hf", "O", "O", "O", "O", "Hf", "Hf", "Hf", "Hf", "O", "O", "O", "O", "O", "O", "O", "O", "O", "O", "O", "O", "Hf", "Hf", "Hf", "Hf", "O", "O", "O", "O", "Hf", "Hf", "Hf", "Hf", "O", "O", "O", "O", "O", "O", "Nb", "Nb", "Nb", "Nb", "Nb", "Nb", "Nb", "Nb", "Nb", "Nb", "Nb", "Nb", "Nb", "Nb", "Nb", "Nb", "Nb", "Nb", "Nb", "Nb", "Nb", "Nb", "Nb", "Nb", "Nb", "Nb", "Nb", "Nb", "Nb", "Nb", "Nb", "Nb", "Nb", "Nb", "Nb", "Nb"], "positions_angstrom": [[-2.454, 1.201, 5.5], [-9.702, 1.201, 5.5], [-6.848, 3.395, 5.515], [-6.848, -1.65, 5.515], [-9.609, -1.231, 5.672], [-2.361, -1.231, 5.672], [-4.039, 0.007, 5.947], [-11.287, 0.007, 5.947], [-0.706, -0.073, 5.973], [-7.954, -0.073, 5.973], [-5.944, 0.827, 6.04], [-13.192, 0.827, 6.04], [-11.689, -1.812, 6.796], [-4.441, -1.812, 6.796], [-9.733, -2.536, 7.228], [-9.733, 2.509, 7.228], [-6.286, 2.542, 7.247], [-6.286, -2.503, 7.247], [-8.044, -3.778, 7.596], [-8.044, 1.267, 7.596], [-3.631, 0.718, 7.706], [-10.879, 0.718, 7.706], [-8.005, -1.235, 7.702], [-8.005, 3.81, 7.702], [-5.897, 1.255, 9.059], [-5.897, -3.79, 9.059], [-10.331, -1.828, 9.101], [-3.083, -1.828, 9.101], [-5.81, 3.787, 9.154], [-5.81, -1.258, 9.154], [-0.362, 0.016, 9.394], [-7.61, 0.016, 9.394], [-4.152, -0.022, 9.566], [-11.4, -0.022, 9.566], [-2.184, 0.693, 9.977], [-9.432, 0.693, 9.977], [-7.927, -1.822, 10.408], [-7.933, 3.202, 10.389], [-6.016, 2.511, 10.868], [-5.971, -2.527, 10.834], [-9.7, -2.542, 11.007], [-9.742, 2.513, 11.015], [-4.323, 1.27, 11.219], [-11.584, 1.245, 11.21], [-7.079, 0.734, 11.31], [-7.028, -4.338, 11.287], [-11.417, -1.281, 11.323], [-4.202, -1.266, 11.303], [-2.125, 1.293, 12.7], [-9.546, 1.259, 12.804], [-6.484, 3.266, 12.721], [-6.514, -1.798, 12.662], [-9.252, -1.253, 12.896], [-1.981, -1.229, 12.696], [-3.823, 0.038, 12.971], [-11.097, -0.112, 12.947], [-0.338, 0.005, 13.134], [-7.587, -0.035, 13.171], [-5.614, 0.721, 13.643], [-12.808, 0.629, 13.659], [-11.39, -1.738, 14.228], [-4.109, -1.768, 13.988], [-9.406, -2.583, 14.633], [-9.453, 2.636, 14.466], [-6.036, 2.476, 14.645], [-5.896, -2.56, 14.482], [-7.678, -3.717, 14.747], [-7.91, 1.272, 14.724], [-3.081, 0.593, 14.864], [-10.555, 1.123, 15.568], [-7.404, -1.212, 14.98], [-7.735, 3.779, 14.894], [-16.941, 2.995, 17.48], [-14.511, 1.341, 17.029], [-13.752, 4.118, 17.002], [-11.819, -0.194, 16.896], [-11.274, 2.608, 17.091], [-17.752, 0.3, 16.861], [-8.734, 0.887, 16.882], [-15.188, -1.35, 17.039], [-20.102, 1.916, 17.445], [-18.514, 2.516, 19.422], [-16.059, 0.795, 19.313], [-15.205, 3.64, 19.321], [-13.603, -0.775, 19.295], [-12.85, 1.966, 19.278], [-12.057, 4.714, 19.352], [-10.44, 0.336, 19.265], [-9.625, 3.1, 19.281], [-7.258, 1.411, 19.322], [-16.872, 3.096, 21.566], [-14.456, 1.414, 21.566], [-13.651, 4.217, 21.566], [-12.04, -0.268, 21.566], [-11.235, 2.535, 21.566], [-17.678, 0.293, 21.566], [-8.819, 0.854, 21.566], [-15.262, -1.388, 21.566], [-20.094, 1.975, 21.566], [-18.483, 2.535, 23.896], [-16.067, 0.854, 23.896], [-15.262, 3.656, 23.896], [-13.651, -0.828, 23.896], [-12.846, 1.975, 23.896], [-12.04, 4.777, 23.896], [-10.43, 0.293, 23.896], [-9.624, 3.096, 23.896], [-7.208, 1.414, 23.896]]}, "notes_on_the_results": {"warnings": ["The ceramic's top, from which the height is taken, is at its highest O, and 0.69 Å above the bare face's. Of the atoms in its outer 1 Å, 1 of 8 O has risen by 0.70 Å, 2 of 4 Hf have risen by 0.21 to 0.23 Å and 2 of 8 O have sunk by 0.11 to 0.35 Å. The rest have kept their heights within 0.1 Å."]}, "run_times": ["search of a film's placings with PET-MAD (108 atoms): 117 s on 16 vCPUs (AMD EPYC).", "r²SCAN+rVV10 relaxation of a slab, 5 runs (36 to 108 atoms): 57 to 785 s each on 16 vCPUs (AMD EPYC, Intel Xeon).", "r²SCAN+rVV10 levels of a slab (108 atoms): 96 s on 16 vCPUs (Intel Xeon)."]}